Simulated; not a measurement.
{"formula": "RbAsO2", "space_group": "Pbcm", "property": "shifts of the vibrations at Γ with pressure", "method": {"name": "harmonic modes at Γ, from force constants by perturbation theory in r²SCAN, in cells with 2% less and more volume, with the shape and atoms relaxed", "program": "The DFT code, with our own scripts for the modes and their slopes", "known_error": "In our tests on 14 insulators without moments, half of 62 measured slopes, all under 10 cm⁻¹ per GPa, were met within 0.4, and nine in ten within 1.1."}, "notes": ["A Grüneisen parameter is −d ln ν/d ln V, and a slope is that times the frequency over the bulk modulus, both at zero pressure and 0 K.", "Under 50 cm⁻¹ neither a Grüneisen parameter nor a slope counts as a value, since a small error in the forces can change them much.", "In our tests, two codes' Grüneisen parameters differed by up to 0.15 for lines above 170 cm⁻¹, and mostly by up to 0.4 for those from 90 to 150, and none under 90 was compared. For a line near 90 cm⁻¹ that pressure softens fast, they were −5.9 and −4.4.", "Polar modes are taken at their transverse frequencies.", "The remaining notes are on the crystal's structure and ground state.", "The gap in r²SCAN is typically 20 to 30% too narrow, by our tests."], "caution": "Some of these results are doubtful; see the notes after them.", "values": {"highest_mode_slope_cm-1_per_GPa": 5.6, "highest_mode_gruneisen_parameter": 0.12, "least_gruneisen_parameter_of_modes_from_50_cm-1": 0.07, "modes": [{"frequency_cm-1": 34, "symmetry": "B1g", "allowed_in": "Raman", "gruneisen_parameter": null, "slope_cm-1_per_GPa": null, "kinetic_energy_and_motion": "Rb 42%, As 42%, O 16%"}, {"frequency_cm-1": 38, "symmetry": "B2g", "allowed_in": "Raman", "gruneisen_parameter": null, "slope_cm-1_per_GPa": null, "kinetic_energy_and_motion": "As 49%, Rb 32%, O 19%"}, {"frequency_cm-1": 45, "symmetry": "B2u", "allowed_in": "infrared", "gruneisen_parameter": null, "slope_cm-1_per_GPa": null, "kinetic_energy_and_motion": "Rb 76%"}, {"frequency_cm-1": 66, "symmetry": "Ag", "allowed_in": "Raman", "gruneisen_parameter": 1.6, "slope_cm-1_per_GPa": 5.8, "kinetic_energy_and_motion": "As 62%, O 23%, Rb 15%"}, {"frequency_cm-1": 68, "symmetry": "B1g", "allowed_in": "Raman", "gruneisen_parameter": 0.8, "slope_cm-1_per_GPa": 3.2, "kinetic_energy_and_motion": "Rb 67%, As 21%"}, {"frequency_cm-1": 79, "symmetry": "B1u", "allowed_in": "infrared", "gruneisen_parameter": 1.1, "slope_cm-1_per_GPa": 5.0, "kinetic_energy_and_motion": "O 42%, Rb 34%, As 24%"}, {"frequency_cm-1": 81, "symmetry": "B2g", "allowed_in": "Raman", "gruneisen_parameter": 1.2, "slope_cm-1_per_GPa": 5.3, "kinetic_energy_and_motion": "O 46%, Rb 40%"}, {"frequency_cm-1": 82, "symmetry": "Ag", "allowed_in": "Raman", "gruneisen_parameter": 1.4, "slope_cm-1_per_GPa": 6.2, "kinetic_energy_and_motion": "Rb 100%"}, {"frequency_cm-1": 86, "symmetry": "B3u", "allowed_in": "infrared", "gruneisen_parameter": 1.2, "slope_cm-1_per_GPa": 6.0, "kinetic_energy_and_motion": "Rb 44%, As 37%, O 19%"}, {"frequency_cm-1": 94, "symmetry": "Au", "allowed_in": "neither Raman nor infrared", "gruneisen_parameter": 0.3, "slope_cm-1_per_GPa": 1.6, "kinetic_energy_and_motion": "Rb 91%"}, {"frequency_cm-1": 95, "symmetry": "B2u", "allowed_in": "infrared", "gruneisen_parameter": 1.8, "slope_cm-1_per_GPa": 9.2, "kinetic_energy_and_motion": "Rb 55%, As 31%"}, {"frequency_cm-1": 98, "symmetry": "Ag", "allowed_in": "Raman", "gruneisen_parameter": 1.8, "slope_cm-1_per_GPa": 9.8, "kinetic_energy_and_motion": "Rb 84%"}, {"frequency_cm-1": 99, "symmetry": "B1g", "allowed_in": "Raman", "gruneisen_parameter": 1.9, "slope_cm-1_per_GPa": 10.6, "kinetic_energy_and_motion": "Rb 62%, As 23%"}, {"frequency_cm-1": 102, "symmetry": "B3u", "allowed_in": "infrared", "gruneisen_parameter": 1.3, "slope_cm-1_per_GPa": 7.5, "kinetic_energy_and_motion": "Rb 85%"}, {"frequency_cm-1": 109, "symmetry": "B3g", "allowed_in": "Raman", "gruneisen_parameter": 0.4, "slope_cm-1_per_GPa": 2.4, "kinetic_energy_and_motion": "Rb 93%"}, {"frequency_cm-1": 117, "symmetry": "B1g", "allowed_in": "Raman", "gruneisen_parameter": 1.3, "slope_cm-1_per_GPa": 8.3, "kinetic_energy_and_motion": "O 41%, As 30%, Rb 29%"}, {"frequency_cm-1": 129, "symmetry": "B2u", "allowed_in": "infrared", "gruneisen_parameter": 1.5, "slope_cm-1_per_GPa": 10.9, "kinetic_energy_and_motion": "O 39%, As 37%, Rb 24%"}, {"frequency_cm-1": 132, "symmetry": "Ag", "allowed_in": "Raman", "gruneisen_parameter": 0.5, "slope_cm-1_per_GPa": 3.5, "kinetic_energy_and_motion": "As 57%, O 43%"}, {"frequency_cm-1": 136, "symmetry": "B3u", "allowed_in": "infrared", "gruneisen_parameter": 0.8, "slope_cm-1_per_GPa": 6.3, "kinetic_energy_and_motion": "As 41%, O 33%, Rb 26%"}, {"frequency_cm-1": 145, "symmetry": "B1u", "allowed_in": "infrared", "gruneisen_parameter": 0.5, "slope_cm-1_per_GPa": 3.9, "kinetic_energy_and_motion": "O 65%, Rb 21%"}, {"frequency_cm-1": 148, "symmetry": "B2g", "allowed_in": "Raman", "gruneisen_parameter": 0.6, "slope_cm-1_per_GPa": 4.6, "kinetic_energy_and_motion": "O 58%, Rb 27%"}, {"frequency_cm-1": 149, "symmetry": "B3g", "allowed_in": "Raman", "gruneisen_parameter": 0.1, "slope_cm-1_per_GPa": 0.7, "kinetic_energy_and_motion": "As 65%, O 32%"}, {"frequency_cm-1": 152, "symmetry": "Au", "allowed_in": "neither Raman nor infrared", "gruneisen_parameter": 0.2, "slope_cm-1_per_GPa": 1.4, "kinetic_energy_and_motion": "As 64%, O 30%"}, {"frequency_cm-1": 257, "symmetry": "Ag", "allowed_in": "Raman", "gruneisen_parameter": 0.41, "slope_cm-1_per_GPa": 5.8, "kinetic_energy_and_motion": "O 71%, As 28%"}, {"frequency_cm-1": 258, "symmetry": "B3u", "allowed_in": "infrared", "gruneisen_parameter": 0.35, "slope_cm-1_per_GPa": 5.0, "kinetic_energy_and_motion": "O 69%, As 31%"}, {"frequency_cm-1": 265, "symmetry": "B3g", "allowed_in": "Raman", "gruneisen_parameter": 0.2, "slope_cm-1_per_GPa": 3.0, "kinetic_energy_and_motion": "O 93%"}, {"frequency_cm-1": 270, "symmetry": "Au", "allowed_in": "neither Raman nor infrared", "gruneisen_parameter": 0.32, "slope_cm-1_per_GPa": 4.7, "kinetic_energy_and_motion": "O 96%"}, {"frequency_cm-1": 280, "symmetry": "B2u", "allowed_in": "infrared", "gruneisen_parameter": 0.32, "slope_cm-1_per_GPa": 4.9, "kinetic_energy_and_motion": "O 66%, As 34%"}, {"frequency_cm-1": 280, "symmetry": "B1g", "allowed_in": "Raman", "gruneisen_parameter": 0.37, "slope_cm-1_per_GPa": 5.6, "kinetic_energy_and_motion": "O 62%, As 37%"}, {"frequency_cm-1": 302, "symmetry": "B2g", "allowed_in": "Raman", "gruneisen_parameter": 0.15, "slope_cm-1_per_GPa": 2.5, "kinetic_energy_and_motion": "O 81%, As 18%"}, {"frequency_cm-1": 302, "symmetry": "B1u", "allowed_in": "infrared", "gruneisen_parameter": 0.19, "slope_cm-1_per_GPa": 3.2, "kinetic_energy_and_motion": "O 80%, As 19%"}, {"frequency_cm-1": 328, "symmetry": "B2u", "allowed_in": "infrared", "gruneisen_parameter": 0.28, "slope_cm-1_per_GPa": 5.1, "kinetic_energy_and_motion": "O 77%, As 23%"}, {"frequency_cm-1": 333, "symmetry": "B1g", "allowed_in": "Raman", "gruneisen_parameter": 0.26, "slope_cm-1_per_GPa": 4.7, "kinetic_energy_and_motion": "O 78%, As 21%"}, {"frequency_cm-1": 462, "symmetry": "Au", "allowed_in": "neither Raman nor infrared", "gruneisen_parameter": 0.17, "slope_cm-1_per_GPa": 4.3, "kinetic_energy_and_motion": "O 70%, As 29%; stretches As–O"}, {"frequency_cm-1": 464, "symmetry": "B3g", "allowed_in": "Raman", "gruneisen_parameter": 0.18, "slope_cm-1_per_GPa": 4.5, "kinetic_energy_and_motion": "O 71%, As 29%; stretches As–O"}, {"frequency_cm-1": 487, "symmetry": "B1u", "allowed_in": "infrared", "gruneisen_parameter": 0.37, "slope_cm-1_per_GPa": 9.8, "kinetic_energy_and_motion": "O 96%; stretches As–O"}, {"frequency_cm-1": 488, "symmetry": "B2g", "allowed_in": "Raman", "gruneisen_parameter": 0.36, "slope_cm-1_per_GPa": 9.6, "kinetic_energy_and_motion": "O 95%; stretches As–O"}, {"frequency_cm-1": 547, "symmetry": "B3u", "allowed_in": "infrared", "gruneisen_parameter": 0.15, "slope_cm-1_per_GPa": 4.5, "kinetic_energy_and_motion": "O 73%, As 27%"}, {"frequency_cm-1": 557, "symmetry": "Ag", "allowed_in": "Raman", "gruneisen_parameter": 0.17, "slope_cm-1_per_GPa": 5.1, "kinetic_energy_and_motion": "O 74%, As 26%"}, {"frequency_cm-1": 639, "symmetry": "B2u", "allowed_in": "infrared", "gruneisen_parameter": 0.25, "slope_cm-1_per_GPa": 8.7, "kinetic_energy_and_motion": "O 90%; stretches As–O"}, {"frequency_cm-1": 654, "symmetry": "B1g", "allowed_in": "Raman", "gruneisen_parameter": 0.25, "slope_cm-1_per_GPa": 8.9, "kinetic_energy_and_motion": "O 89%; stretches As–O"}, {"frequency_cm-1": 824, "symmetry": "B2u", "allowed_in": "infrared", "gruneisen_parameter": 0.11, "slope_cm-1_per_GPa": 5.0, "kinetic_energy_and_motion": "O 86%; stretches As–O"}, {"frequency_cm-1": 827, "symmetry": "B1g", "allowed_in": "Raman", "gruneisen_parameter": 0.12, "slope_cm-1_per_GPa": 5.4, "kinetic_energy_and_motion": "O 86%; stretches As–O"}, {"frequency_cm-1": 835, "symmetry": "Ag", "allowed_in": "Raman", "gruneisen_parameter": 0.07, "slope_cm-1_per_GPa": 3.3, "kinetic_energy_and_motion": "O 84%, As 16%; stretches As–O"}, {"frequency_cm-1": 845, "symmetry": "B3u", "allowed_in": "infrared", "gruneisen_parameter": 0.12, "slope_cm-1_per_GPa": 5.6, "kinetic_energy_and_motion": "O 84%, As 16%; stretches As–O"}], "bulk_modulus_GPa": 18, "percent_change_of_axes_for_1_percent_of_volume": {"a": 0.6, "b": 0.27, "c": 0.13}}, "structure": {"cell": {"a": 7.433, "b": 7.807, "c": 5.486}, "sites": [["Rb", "4d", 0.139, 0.1011, 0.25], ["As", "4d", 0.3494, 0.6357, 0.25], ["O", "4c", 0.7688, 0.25, 0], ["O", "4d", 0.2236, 0.4558, 0.25]], "relaxed_in": "r²SCAN", "starting_structure": "a measured one from the Crystallography Open Database"}, "ground_state": {"method": "r²SCAN", "program": "dft", "energy_above_hull_meV_per_atom": 0, "magnetic_order": "none"}, "notes_on_the_results": {"notes": ["In its harmonic spectrum, by frozen waves, a mode at Γ or on the zone's boundary is too soft, beside the calculation's noise, to be sure of its frequency or that it's real."]}, "run_times": {"this_property": ["r²SCAN relaxation in a fixed cell, 8 runs (16 atoms, 120 k-points): from 10 s (1 step) to 28 s (5 steps) on 16 vCPUs (AMD EPYC), summing to 2.3 min.", "r²SCAN DFPT Γ-point phonons with their ground state, 3 runs (16 atoms, 45 k-points): 38 to 57 s each on 16 vCPUs (Intel Xeon), summing to 2.4 min.", "Together these used 75 vCPU-minutes."]}}